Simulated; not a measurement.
{"formula": "ErPdSb", "space_group": "F-43m", "property": "relaxed structure and ground state", "method": {"name": "HSEsol", "program": "our DFT code", "in_general": "The crystal is relaxed with density functional theory in our DFT code, a plane-wave PAW code, using HSEsol, a hybrid of PBEsol with a quarter of exact exchange at short range, with spin. DFT starts from a learned potential's guess (PET-MAD or PET-OMat) where that lies near the starting structure, and from the starting structure too where the guess goes far. A few collinear magnetic orders are tried wherever a moment survives, and the relaxation keeps the starting symmetry unless such an order lowers it. All this is at 0 K, for perfectly ordered crystals, without zero-point energy, spin–orbit coupling, a Hubbard U or long-range dispersion forces. Here r²SCAN relaxes each crystal first and searches its magnetic orders. HSEsol then relaxes it again on a coarser k-mesh, and its energy is corrected to the usual mesh by the change that r²SCAN shows between the two. In HSE06, where we tested it, that leaves an error of about 2 meV per atom in an insulator, and up to 20 in a metal. Where both functionals give a crystal no moments and a gap of over 0.15 eV, and r²SCAN shows that the coarser mesh displaces its structure, that is corrected in the same way.", "caveats": ["Holding 4f in the core can leave false steps in formation energy against La and Lu, which keep it in the valence. We haven't measured them in HSEsol. A frozen 4f shell overstates the lanthanides' contraction. In our r²SCAN tests against measured cells, insulators' volumes were typically 2% too large with Pr or Nd and 1 to 2% too small with Dy to Tm, against 0.5% too large with Y, La or Lu.", "HSEsol keeps HSE06's screening length, which HSE06's authors chose partly by its agreement with 13 solids' measured band gaps, and this crystal may have been among them.", "Our PAW files hold the 4f electrons of Er in the core, as those of a trivalent ion, so its 4f moments and levels are left out unless a method treats that shell by name."]}, "notes": ["Er is calculated as trivalent, with its 4f electrons held in the core, so their moment and levels are left out. Its PAW file is pslibrary's, regenerated by Quantum ESPRESSO 7.5's atomic code with an added f projector that was set by agreement with VASP.", "Holding 4f in the core can leave false steps in formation energy against La and Lu, which keep it in the valence. We haven't measured them in HSEsol. A frozen 4f shell overstates the lanthanides' contraction. In our r²SCAN tests against measured cells, insulators' volumes were typically 2% too large with Pr or Nd and 1 to 2% too small with Dy to Tm, against 0.5% too large with Y, La or Lu."], "structure": {"cell": {"a": 6.448}, "sites": [["Er", "4a", 0, 0, 0], ["Pd", "4c", 0.25, 0.25, 0.25], ["Sb", "4b", 0.5, 0.5, 0.5]], "relaxed_in": "HSEsol", "starting_structure": "a calculated one from the Materials Project", "before_relaxation": {"space_group": "F-43m", "cell": {"a": 6.524}, "sites": [["Er", "4a", 0, 0, 0], ["Pd", "4c", 0.25, 0.25, 0.25], ["Sb", "4b", 0.5, 0.5, 0.5]]}}, "values": {"volume_Å3_per_atom": 22.34, "density_g_per_cm3": 9.8, "band_gap_eV": 0.43, "least_direct_gap_eV": 1.37, "magnetic_order_without_4f_moments": "none"}, "notes_on_the_results": {"notes": ["Relaxed ErPdSb: space group F-43m, 3 atoms in the primitive cell, 22.34 Å³ per atom, 9.80 g/cm³", "Neighbours: Er has 4 Pd at 2.79 Å and 6 Sb at 3.22 Å. Pd has 4 Er at 2.79 Å and 4 Sb at 2.79 Å. Sb has 4 Pd at 2.79 Å and 6 Er at 3.22 Å.", "Formation energy: −1.379 eV per atom, from hcp Er (space group P6_3/mmc), fcc Pd (space group Fm-3m, ferromagnetic in the lowest state that our search found in HSEsol, unlike the real metal) and rhombohedral Sb (space group R-3m).", "Magnetism: no moments. Er's 4f moment is left out, since its 4f electrons are held in the core. No lower state with moments came from a search in r²SCAN, or from a start with high spins in HSEsol.", "r²SCAN had relaxed the crystal to 23.07 Å³ per atom.", "Band gap (HSEsol): 0.43 eV, indirect, from Γ to X. The least direct gap is 1.37 eV, at a point near k = (0.1, 0.04, 0). On this structure r²SCAN's gap is 0.28 eV, and its least direct gap is 1.17 eV. Here k is in the reciprocal axes of the conventional cell."]}, "run_times": {"this_calculation": ["Our DFT code, r²SCAN single point, 6 runs (3 atoms): from 5 s (6×6×6 k-mesh, light settings) to 7 s (5×5×5 k-mesh, spin-polarised) on 4 vCPUs, summing to 36 s.", "Our DFT code, r²SCAN relaxation (3 atoms, 7×7×7 k-mesh, 4 steps): 6 s on 4 vCPUs (AMD EPYC).", "Our DFT code, HSEsol single point, 3 runs (3 atoms, 5×5×5 k-mesh): from 13 s to 16 s (spin-polarised) on 16 vCPUs (AMD EPYC), summing to 43 s.", "Our DFT code, HSEsol relaxation (3 atoms, 5×5×5 k-mesh, 5 steps): 38 s on 16 vCPUs (AMD EPYC).", "Our DFT code, r²SCAN single point with band energies, 6 runs (3 atoms, 7×7×7 k-mesh): from 6 s (bands at 11 k-points) to 8 s (bands at 72 k-points) on 4 vCPUs (Intel Xeon), summing to 38 s.", "Our DFT code, HSEsol single point with band energies (3 atoms, 6×6×6 k-mesh, bands at 1 k-point): 11 s on 16 vCPUs (AMD EPYC).", "Together these used 30 vCPU-minutes."]}}